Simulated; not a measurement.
{"formula": "Hf2TaRu5B2", "space_group": "P4/mbm", "property": "optical response and colour of a metal", "method": {"name": "r²SCAN", "program": "dft", "known_error": "In our tests on 21 metals, its reflectance near 633 nm missed the measured one by 4 percentage points in the median, but by 19 to 28 in copper, TiN and AuAl₂, and in an earlier test by 38 in VN."}, "notes": ["The spectrum is that of independent particles, without local fields or spin–orbit coupling. The free electrons' damping isn't calculated, but taken as 0.1 eV. The transitions between bands are smeared by 0.1 eV, and their lifetimes, which would smooth peaks and dips, are left out.", "A reflectance is a flat surface's at normal incidence, and the colour is that of its mirror reflection in daylight. They and ε are means over polarisations. The film is free-standing and has that mean ε, and the sunlight is AM1.5G. The sphere is far smaller than the wavelength, and a value for a range is a mean over photon energy.", "The lowest plasmon is taken as the first energy at which ε₁ rises through zero with an ε₂ under 2, or under 5 if that zero is sharp."], "structure": {"cell": {"a": 9.412, "c": 3.083}, "sites": [["Hf", "4g", 0.1759, 0.6759, 0], ["Ta", "2a", 0, 0, 0], ["Ru", "2c", 0, 0.5, 0.5], ["Ru", "8j", 0.0704, 0.2179, 0.5], ["B", "4g", 0.3789, 0.8789, 0]], "relaxed_in": "r²SCAN", "starting_structure": "a calculated one from the Alexandria database"}, "values": {"unscreened_plasma_energy_of_free_electrons_eV": 2.73, "least_unscreened_plasma_energy_over_polarisations_eV": 2.67, "polarisation_of_plasmon_and_onset": "none, as they are those of the mean ε", "lowest_plasmon_eV": null, "interband_onset_eV": null, "reflectance_percent": {"450 nm": 56, "550 nm": 54, "633 nm": 54, "650 nm": 54}, "permittivity_at_633_nm": {"ε1": 23, "ε2": 25}, "interband_ε2": {"0.5 eV": 15, "0.75 eV": 11, "1 eV": 9.3, "1.25 eV": 13, "1.5 eV": 16, "2 eV": 25, "3 eV": 28, "5 eV": 16}, "colour_CIELAB": {"L*": 79, "a*": 0, "b*": -1, "C*": 1}, "sunlight_absorbed_by_an_opaque_piece_percent": 49, "daylight_through_a_10_nm_film_percent": 14, "width_of_hyperbolic_range_eV": 0.0, "absorption_of_a_small_sphere_in_water_um2_per_um3": {"400 to 700 nm": 6.4, "700 to 1350 nm": 2.2}, "mean_interband_ε2_from_800_to_2500_nm": 12}, "ground_state": {"method": "r²SCAN", "program": "dft", "energy_above_hull_meV_per_atom": 0, "magnetic_order": "none"}, "notes_on_the_results": {"notes": ["The free electrons' plasma energy is 2.73 eV (2.7 across c and 2.8 along c). The mean ε₁ first rises through zero at 0.62 eV, but with an ε₂ of 13 that is too damped to count as a plasmon. The mean ε has no plasmon up to 24 eV.", "Up to 8 eV, the mean ε₂ of the transitions between bands has a local peak of 29 at 2.7 eV. It is already over 1 at 0.3 eV, the lowest energy that is looked at, so no onset is given.", "At 633 nm, depending on the polarisation, it reflects 52% across c and 57% along c, a contrast of 4 points by the unrounded values.", "Between 0.5 and 5 eV, a small sphere of it in water absorbs with its most prominent peak at 0.64 eV, where its cross-section for each volume is 3.8 μm² per μm³ and ε is −1.6 + 14i for the polarisation that absorbs most. By 5 eV that cross-section has risen further, to 33. The sphere's plasmon needs ε₁ near −3.5 and a small ε₂.", "From 3.91 eV to 4.45 eV, ε₁ is negative for one polarisation and positive for another, and that is the widest of several such stretches. But to count as hyperbolic it has to be larger in size than ε₂ in both, and no such range is 0.05 eV wide. Within that stretch it comes nearest at 4.26 eV, where ε is 0.84 + 16i across c and −0.84 + 15i along c."]}, "run_times": {"this_property": ["r²SCAN single point with independent-particle optics (20 atoms, 224 k-points, 112-point k-mesh for the optics, 317 bands, k·p interpolation between the k-points): 6.5 min on 4 vCPUs (Intel Xeon)."]}}